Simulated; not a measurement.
{"formula": "Sr3TiVO7", "space_group": "I4mm", "property": "pair of antisites", "of": {"defect": "Ti and V on each other's sites", "charge": 0}, "method": {"name": "r²SCAN+U (U = 1.4 eV on Ti and 1 eV on V) supercell, relaxed in a fixed cell", "program": "dft", "known_error": "It wasn't checked against measurement; in our tests larger cells changed it by up to 0.52 eV, and may change it by more where the two atoms aren't neighbours or leave their sites."}, "notes": ["Two nearby atoms of unlike elements, from among Sr, Ti and V, were exchanged in an antiferromagnetic supercell of 96 atoms that repeats every 11.1 Å, and all atoms were relaxed in the fixed cell.", "Only the neutral defect was calculated, though in a crystal with a gap a charged one may cost less.", "An element's sites are numbered in the order in which the structure lists them.", "The remaining notes are on the crystal's structure and ground state.", "r²SCAN+U can choose the wrong magnetic order, or give one to a crystal that really has none.", "A U can give moments to a compound with one d electron that really has none, as it does the metal SrVO₃, and VO₂, whose ions really pair."], "caution": "Some of these results are doubtful; see the notes after them.", "structure": {"cell": {"a": 3.911, "c": 20.034}, "sites": [["Sr", "2a", 0, 0, 0], ["Sr", "2a", 0, 0, 0.1766], ["Sr", "2a", 0, 0, 0.365], ["Ti", "2a", 0, 0, 0.7778], ["V", "2a", 0, 0, 0.5828], ["O", "2a", 0, 0, 0.4893], ["O", "2a", 0, 0, 0.6779], ["O", "2a", 0, 0, 0.8747], ["O", "4b", 0, 0.5, 0.0844], ["O", "4b", 0, 0.5, 0.276]], "relaxed_in": "r²SCAN+U (U = 1.4 eV on Ti and 1 eV on V)", "starting_structure": "a calculated one, made by putting other elements into a structure from the Materials Project or the Crystallography Open Database and relaxing it with the learned potential PET-OMat"}, "values": {"energy_to_exchange_two_nearby_atoms_eV": -0.21}, "ground_state": {"method": "r²SCAN+U", "program": "dft", "energy_above_hull_meV_per_atom": 4, "magnetic_order": "antiferromagnetic", "kind_of_order_is_decided_in_this_method": false}, "notes_on_the_results": {"notes": ["The cheapest pair is Ti–V (3.91 Å), whose exchange takes −0.21 eV. Since that is below zero, the crystal is lower with some atoms exchanged than in this order.", "The mean distance to the atoms that were nearest to each site goes from 1.96 to 1.94 Å with V on Ti's site (6 O, which end at 1.81 to 1.97 Å) and from 1.93 to 1.96 Å with Ti on V's site (6 O, which end at 1.89 to 2.12 Å).", "The exchanged atoms' moments: V +0.7 μB, against +0.8 on its own site. Each is counted in a sphere whose size follows the atom's shortest bond, so part of a change can come from that. The crystal's gap in r²SCAN+U is 0.70 eV, and the swap leaves no level deep in it, and no free electrons or holes.", "With a U, electrons can settle in several states. Those beside the swap weren't fully searched, and no start moved an electron between atoms, so a lower state may have been missed.", "A learned potential (PET-OMat) gave DFT its first guess, and found no other low minimum by pushing the atoms around this pair, leaving aside any in which it goes back. Further pairs were relaxed only with that potential, which puts Sr1–Ti (4.45 Å), Sr3–V (4.36 Å), Sr3–Ti (3.27 Å) and 3 more higher, though it can misrank them.", "The remaining notes are on the crystal's structure and ground state.", "The magnetic order is undecided, since a last start reached a state below the one that is given, and no other orders were tried there.", "Relaxed from bonds that are long and short in turn from ion to ion, which the starting structure's symmetry forbids, the crystal reaches a state with parallel spins that lies 23 meV per V below the state that is given, with a gap of about 0.6 eV. That shifts atoms by up to 0.06 Å, and the gain includes any tilts or other moves that come with it. So it would distort, and the values are the undistorted crystal's."]}, "run_times": {"this_property": ["The learned potential PET-OMat, relaxations of a supercell with an antisite pair (96 atoms, 7 defect positions): 87 s on 16 vCPUs (AMD EPYC).", "r²SCAN+U relaxation in a fixed cell, 2 runs (96 atoms, 8 k-points, spin-polarised): 2.5 min (8 steps) and 2.9 min (6 steps) on 16 vCPUs (AMD EPYC).", "r²SCAN+U single point, 6 runs (spin-polarised): from 65 s (96 atoms, 8 k-points) to 4.4 min (96 atoms, 48 k-points) on 16 vCPUs (AMD EPYC), summing to 14 min.", "r²SCAN+U single point (24 atoms, 32 k-points, spin-polarised): 42 s on 4 vCPUs (AMD EPYC).", "Together these used 5.6 vCPU-hours.", "Its runs, timed or not, include those on the perfect crystal."]}}